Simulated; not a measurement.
{"formula": "SrCoSbO5", "space_group": "C2/c", "property": "refractive index and optical absorption", "method": {"name": "r²SCAN+U by independent particles, moved to HSE06's gap, without excitons, local fields, phonons or spin–orbit coupling", "program": "dft", "known_error": "We have no test on magnets, and in our tests on 54 other crystals with direct gaps over 1.2 eV, it missed the refractive index measured below the gap by 3% on average."}, "notes": ["In a magnet one shift for all transitions is crude, and those within an ion's own shell, which colour many such crystals, are missing. If p, d or f levels of Sb form a band edge, spin–orbit coupling mixes them, which can brighten a weak or forbidden transition, though not one that parity forbids, and can shrink the spread between polarisations.", "The onsets share the error of HSE06's gap. In our tests on 44 magnetic insulators of 3d metals, HSE06 missed the measured gap, mostly an edge of absorption, by 0.7 eV on average, and was usually too wide.", "The remaining notes are on the crystal's structure and ground state.", "In our tests on oxides, the gap in r²SCAN with a U missed measured ones by 0.5 eV on average, and was about as often too wide as too narrow.", "r²SCAN+U can choose the wrong magnetic order, or give one to a crystal that really has none."], "structure": {"cell": {"a": 6.695, "b": 9.399, "c": 7.34, "beta": 111.77}, "sites": [["Sr", "4e", 0, 0.334, 0.25], ["Co", "4e", 0, 0.6823, 0.25], ["Sb", "4a", 0, 0, 0], ["O", "4e", 0, 0.0721, 0.25], ["O", "8f", 0.0955, 0.1951, 0.5988], ["O", "8f", 0.1908, 0.4426, 0.9256]], "relaxed_in": "r²SCAN+U (U = 2.3 eV on Co)", "starting_structure": "a calculated one from the Alexandria database"}, "values": {"refractive_index_at_long_wavelengths": 1.95, "electronic_permittivity": 3.81, "refractive_index_at_589_nm": 2.02, "refractive_index_at_589_nm_by_polarisation": {"at 20° from c": 1.95, "at 42° from a": 2.03, "along b": 2.08}, "birefringence_at_long_wavelengths": 0.108, "birefringence_at_589_nm": 0.127, "abbe_number": 17, "onset_of_direct_absorption_at_1_per_μm_eV": 3.27, "onset_above_band_gap_eV": 0.22, "onset_of_direct_absorption_at_10_per_μm_eV": 3.75, "direct_absorption_at_589_nm_per_μm": 0, "efficiency_of_an_ideal_solar_cell_0.5_μm_thick_by_direct_absorption_percent": 2.4}, "ground_state": {"method": "r²SCAN+U", "program": "dft", "energy_above_hull_meV_per_atom": 57, "magnetic_order": "antiferromagnetic"}, "notes_on_the_results": {"notes": ["Every transition is moved up by 1.41 eV, which makes the least direct gap 3.14 eV, as in HSE06. The band gap in HSE06 is 3.06 eV, and without phonons nothing is absorbed between the two.", "The transition across r²SCAN+U's least direct gap is weak: its Kane energy 2|p|²/m is 0.01 eV, as a mean over polarisations. No transition at that point up to 3.0 eV higher has a mean Kane energy of 1 eV.", "Some polarisation reaches 1 per μm at 3.22 eV, and at 3.46 eV all of them do, a spread of 0.23 eV. The first polarisation lies along b and the last nearly perpendicular to the ab plane, 90° apart.", "Up to 10 eV, the mean ε₂, smoothed, has peaks of 2.2 at 4.1 eV, 2.2 at 4.6 eV, 2.2 at 5.6 eV and 2.3 at 7.0 eV.", "Sunlight (AM1.5G) offers 1.6 mA/cm² above the band gap of 3.06 eV, of which a film 500 nm thick on a mirror, with no reflection at its front, absorbs 0.9 by direct transitions. With only the radiative loss of a perfect absorber with that gap, a film's efficiency would be 2.4%."]}, "run_times": {"this_property": ["HSE06 single point with band energies (32 atoms, 20 k-points, bands at 6 k-points, spin-polarised): 92 s on 16 vCPUs (AMD EPYC).", "r²SCAN+U single point with independent-particle optics, 2 runs (32 atoms, 96 k-points, spin-polarised): 64 s (1 k-point for the optics, 85 empty bands) and 36 min (133 empty bands) on 16 vCPUs (AMD EPYC).", "Together these used 10 vCPU-hours."]}}